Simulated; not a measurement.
{"formula": "Ta3VMn2", "space_group": "P4/mmm", "property": "Bader charges", "method": {"name": "r²SCAN, with Bader's analysis of the density", "program": "our DFT code", "known_error": "In our tests on over 100 crystals, our DFT code's and VASP's mean charges of an element differed by 0.01 e in the median, and by about 0.3 e at most, in perchlorates, where our DFT code's match a calculation with all the electrons."}, "notes": ["Sites are numbered by element in the order of the structure's list, and are given only where an element's atoms differ by 0.05 e or more.", "A Bader charge is not an oxidation state: in a salt it's usually smaller, and in an alloy it also counts how the atoms share the space.", "Our own script averages the atoms' charges, and gives any maximum of the density on a bond between two like atoms of a non-metal or metalloid to those atoms.", "Electrons between the atoms, as in an electride, count as an atom's unless the density has a maximum there.", "The values leave out spin–orbit coupling."], "caution": "The crystal's structure or ground state is in some doubt; see the notes after the results.", "values": {"mean_charges_e": {"Ta": 0.39, "V": 0.31, "Mn": -0.74}, "charges_of_unlike_sites_e": {"Ta1": 0.71, "Ta2": 0.23}, "mean_basin_volumes_Å3": {"Ta": 16.0, "V": 12.2, "Mn": 13.9}}, "structure": {"cell": {"a": 3.064, "c": 9.363}, "sites": [["Ta", "1a", 0, 0, 0], ["Ta", "2g", 0, 0, 0.3238], ["V", "1d", 0.5, 0.5, 0.5], ["Mn", "2h", 0.5, 0.5, 0.1617]], "relaxed_in": "r²SCAN", "starting_structure": "a calculated one from the Alexandria database"}, "ground_state": {"method": "r²SCAN", "program": "our DFT code", "energy_above_hull_meV_per_atom": 52, "magnetic_order": "antiferromagnetic"}, "notes_on_the_results": {"notes": ["The remaining notes are on the crystal's structure and ground state.", "Only some starts reach its moments, and DFT often gives such a metal moments that the real one lacks, so this one's may not be real."]}, "run_times": {"this_property": ["Our DFT code, r²SCAN single point with Bader charges (12 atoms, 512 k-points, spin-polarised): 30 s on 16 vCPUs (AMD EPYC)."]}}